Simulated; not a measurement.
{"formula": "Cs3KCd2Sn2", "space_group": "Pm", "property": "effective masses", "method": {"name": "r²SCAN without spin–orbit coupling or phonons, as the bare bands' conductivity masses, averaged over each edge's carriers at 300 K", "program": "The DFT code and BoltzTraP2 26.3.1", "known_error": "In our tests against HSE06 with spin–orbit coupling, r²SCAN's mean masses were 8% off for the electrons of 12 semiconductors and 13% off for the holes of nine, which were mostly too light."}, "notes": ["A carrier's mass is the harmonic mean over directions.", "The distance to the next band is the least at one k-point, among the states within 0.1 eV of the edge.", "Coordinates of k are in the reciprocal axes of the conventional cell."], "values": {"electron_mass_mₑ": 0.78, "electron_masses_by_direction_mₑ": {"along b": 0.51, "at 11° from [10−1]": 0.73, "at 7° from [101]": 2.0}, "electron_density_of_states_mass_mₑ": 0.96, "effective_density_of_conduction_states_at_300_K_per_cm3": 2.4e+19, "conduction_bottom_at": "Γ", "distance_to_the_next_conduction_band_eV": 0.54, "hole_mass_mₑ": 2.3, "hole_masses_by_direction_mₑ": {"at 7° from [10−1]": 1.5, "along b": 2.9, "at 11° from [101]": 3.9}, "hole_density_of_states_mass_mₑ": 6.0, "effective_density_of_valence_states_at_300_K_per_cm3": 3.7e+20, "valence_top_at": "near k = (0.32, 0, −0.54)", "distance_to_the_next_valence_band_eV": 0.23}, "structure": {"cell": {"a": 7.136, "b": 6.863, "c": 7.636, "beta": 106.99}, "sites": [["Cs", "1a", 0, 0, 0], ["Cs", "1a", 0.3536, 0, 0.6774], ["Cs", "1b", 0.081, 0.5, 0.3614], ["K", "1b", 0.7389, 0.5, 0.6881], ["Cd", "2c", 0.5399, 0.2479, 0.1902], ["Sn", "1a", 0.7836, 0, 0.4424], ["Sn", "1b", 0.3221, 0.5, 0.9239]], "relaxed_in": "r²SCAN", "starting_structure": "a calculated one from the Open Quantum Materials Database"}, "ground_state": {"method": "r²SCAN", "program": "dft", "energy_above_hull_meV_per_atom": 9, "magnetic_order": "none"}, "notes_on_the_results": {"notes": ["The remaining notes are on the crystal's structure and ground state.", "At its size, the gap in r²SCAN is typically 20 to 40% too narrow, by our tests, and can be under half the real one."]}, "run_times": {"this_property": ["r²SCAN single point with band energies, 2 runs (8 atoms, 72 k-points): 19 s (bands at 1 k-point) and 32 s (bands at 48 k-points) on 4 vCPUs (Intel Xeon).", "r²SCAN single point with band energies, 4 runs (8 atoms, 72 k-points): from 11 s (bands at 255 k-points) to 42 s (bands at 320 k-points) on 16 vCPUs, summing to 1.8 min.", "BoltzTraP2, band interpolation and Boltzmann transport (8 atoms, 5 bands, 558 irreducible k-points): 5 s on 4 vCPUs (AMD EPYC).", "Together these used 32 vCPU-minutes."]}}